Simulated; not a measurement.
{"material": "amorphous Al₇₅Si₁₈Y₇ oxide", "family": "silicate glasses and oxynitrides", "design": {"base": "Al", "second": "Si", "second_percent": 18, "third": "Y", "third_percent": 7, "fourth": null, "fourth_percent": 0, "nitrogen": 0}, "nominal_atomic_percent": {"Al": 28.96, "O": 61.39, "Si": 6.95, "Y": 2.7}, "method": "One cell of this glass, which learned potentials quenched from the melt and DFT then relaxed. One cell's values scatter about the glass's. Springs kept the hot anions from pairing. So fast a quench leaves more disorder than a real glass has, and the composition may really crystallise or unmix. VASP then calculated the cells in r²SCAN+rVV10 at one k-point, without spin. A cell counts as relaxed if no force is over 0.15 eV/Å. A learned potential proposes how the ions follow a strain or a field, and directions in which it slides are pinned. That can leave one cell's modulus a fifth too high. The moduli are Voigt's averages, an upper bound. Neighbours are counted within 1.32 times the cation's usual distance to its three nearest anions, and their means are over the cations. The mean bond length averages each kind of bond's median. The formation energy is from the elements' crystals and molecules, whose runs had their own cutoff and k-meshes, with no correction. The electrons' responses are plain r²SCAN's. The spectrum is of independent electrons on a finer mesh, with the empty bands raised by HSE06's shift. Tauc's line is fitted where α is 30,000 to 200,000 per cm, and no gap is given where it ends well below the cells' lowest transitions. The index is at 633 nm, from ε∞ in a finite field, with that spectrum's dispersion.", "check_against_measurements": {"summary": "Against measurements on dense films and bulk glasses of oxides and oxynitrides, this method's mean error, and its root-mean-square error in a change, were: density 1% low and 5% (45 cases); Young's modulus 18% low and 21% (29 cases); index 1% high and 3% (34 cases); dielectric constant κ 3% low and 37% (76 cases); Tauc gap 13% low and 23% (31 cases, and 1 with no value). Over amorphous materials of all sorts, they were 1% high and 2% for 50 bond lengths, and 1% high and 13% for 53 coordination numbers. No formation energy or thermal conductivity was compared.", "properties": {"density": {"bar": "met", "least_change_taken_as_resolved": "12%"}, "Young's modulus": {"bar": "missed, with an error in a change of 21% (23% among films), against a bar of 11% and 64% for predicting no change", "least_change_taken_as_resolved": "26%"}, "refractive index": {"bar": "missed, with an error in a change of 4.1% among films, against a bar of 3.5% and 19% for predicting no change", "least_change_taken_as_resolved": "7%"}, "dielectric constant κ": {"bar": "missed, with an error in a change of 37% (45% among films), against a bar of 15% and 90% for predicting no change", "least_change_taken_as_resolved": "45%"}, "Tauc gap": {"bar": "missed, with an error in a change of 23%, against a bar of 9% and 39% for predicting no change", "least_change_taken_as_resolved": "26%"}, "mean bond length": {"bar": "missed, with an error in a change of 2.7% among films, against a bar of 2% and 22% for predicting no change", "least_change_taken_as_resolved": "4%"}, "mean coordination number": {"bar": "missed, with an error in a change of 13% (15% among films), against a bar of 10% and 69% for predicting no change", "least_change_taken_as_resolved": "17%"}}}, "atoms_in_the_cell": {"Al": 29, "O": 62, "Si": 7, "Y": 3}, "density_g_per_cm3": 3.067, "youngs_modulus_gpa": 111.049, "mean_coordination": 4.436, "mean_bond_length_angstrom": 1.823, "formation_energy_ev_per_atom": -3.195, "static_dielectric_constant": 8.077, "refractive_index": 1.646, "tauc_gap_ev": 5.928, "bulk_modulus_gpa": 96.908, "shear_modulus_gpa": 42.417, "electronic_dielectric_constant": 2.67, "hse06_gap_between_levels_at_gamma_ev": 5.184, "failures": [], "structure_from_the_learned_potential": {"cubic_cell_side_angstrom": 10.67, "positions_angstrom": {"Al": [[2.442, 9.552, 6.724], [0.635, 2.878, 9.286], [1.938, 4.454, 0.924], [0.147, 6.225, 5.044], [3.846, 6.86, 7.618], [8.017, 5.383, 5.301], [1.561, 0.038, 8.906], [3.215, 1.523, 0.032], [0.794, 0.138, 1.331], [7.241, 7.474, 3.582], [5.877, 5.584, 2.823], [0.781, 5.756, 8.924], [5.864, 4.599, 7.25], [4.812, 9.983, 8.643], [2.957, 1.85, 5.219], [3.549, 9.371, 1.452], [9.045, 2.476, 5.058], [8.393, 3.021, 10.381], [4.448, 3.781, 1.936], [5.446, 5.418, 10.033], [9.796, 10.498, 6.918], [6.399, 9.915, 2.837], [4.992, 0.196, 5.564], [6.615, 8.087, 8.777], [5.985, 3.037, 4.725], [8.939, 4.561, 7.624], [8.496, 6.296, 10.013], [6.196, 0.218, 0.22], [9.392, 0.391, 10.106]], "O": [[7.87, 8.829, 2.629], [7.018, 0.619, 1.928], [7.512, 2.123, 4.11], [4.713, 0.842, 10.065], [5.031, 8.216, 8.015], [0.495, 10.406, 10.221], [2.047, 2.26, 3.834], [4.617, 5.715, 6.502], [2.642, 0.184, 1.064], [6.267, 3.063, 6.455], [6.667, 4.666, 4.292], [1.439, 7.167, 9.672], [8.998, 10.669, 8.458], [1.369, 5.0, 5.343], [9.438, 5.711, 4.138], [9.388, 9.211, 5.856], [9.952, 2.129, 10.076], [0.653, 1.834, 1.605], [2.59, 2.951, 6.512], [5.528, 0.203, 7.24], [3.211, 3.126, 0.893], [0.354, 3.68, 7.68], [3.159, 0.061, 5.631], [10.457, 7.894, 2.153], [2.006, 1.734, 9.364], [1.056, 4.378, 10.103], [8.232, 3.328, 8.624], [3.952, 6.277, 9.41], [5.444, 4.976, 1.087], [2.718, 5.982, 1.01], [5.237, 9.792, 1.552], [7.436, 5.443, 7.04], [1.142, 7.487, 4.324], [9.689, 5.785, 8.768], [6.754, 6.585, 9.707], [7.525, 6.175, 2.431], [5.47, 7.198, 3.536], [5.538, 4.153, 8.897], [4.688, 1.832, 4.857], [3.505, 8.422, 0.033], [0.908, 4.247, 2.313], [2.701, 8.36, 2.657], [9.005, 3.973, 5.926], [7.538, 1.309, 10.199], [10.07, 2.787, 3.713], [9.385, 10.227, 1.076], [9.057, 1.265, 6.255], [5.665, 2.716, 2.593], [8.807, 7.766, 0.219], [0.785, 10.045, 2.938], [0.878, 10.34, 7.272], [9.926, 6.722, 6.456], [8.033, 8.078, 7.817], [2.097, 5.482, 7.725], [2.926, 7.895, 6.417], [7.712, 7.263, 5.236], [5.905, 9.942, 4.448], [8.183, 2.911, 1.598], [4.208, 4.833, 3.318], [8.63, 4.774, 0.171], [3.054, 9.974, 8.372], [6.328, 9.612, 9.647]], "Si": [[7.167, 2.104, 2.5], [1.089, 8.48, 3.036], [9.153, 8.668, 1.48], [2.852, 7.006, 10.429], [8.75, 7.859, 6.414], [0.812, 2.693, 2.94], [1.664, 4.23, 6.75]], "Y": [[3.493, 6.639, 4.509], [7.306, 1.509, 7.845], [9.266, 4.773, 2.251]]}}, "structure_relaxed_by_dft": {"cubic_cell_side_angstrom": 10.66, "positions_angstrom": {"Al": [[2.428, 9.54, 6.714], [0.635, 2.879, 9.272], [1.931, 4.462, 0.92], [0.154, 6.214, 5.039], [3.827, 6.843, 7.611], [8.009, 5.369, 5.292], [1.556, 0.034, 8.899], [3.213, 1.533, 0.024], [0.791, 0.144, 1.334], [7.227, 7.464, 3.581], [5.869, 5.573, 2.813], [0.774, 5.756, 8.907], [5.856, 4.585, 7.247], [4.801, 9.974, 8.639], [2.965, 1.841, 5.206], [3.548, 9.377, 1.45], [9.036, 2.471, 5.06], [8.393, 3.023, 10.373], [4.44, 3.762, 1.939], [5.433, 5.413, 10.03], [9.781, 10.488, 6.916], [6.399, 9.912, 2.834], [4.99, 0.191, 5.563], [6.601, 8.076, 8.77], [5.984, 3.033, 4.72], [8.929, 4.555, 7.617], [8.484, 6.298, 9.999], [6.194, 0.218, 0.219], [9.381, 0.392, 10.104]], "O": [[7.858, 8.816, 2.625], [7.029, 0.613, 1.922], [7.511, 2.128, 4.105], [4.71, 0.844, 10.056], [5.017, 8.201, 8.01], [0.497, 10.389, 10.22], [2.059, 2.257, 3.821], [4.607, 5.693, 6.498], [2.641, 0.2, 1.066], [6.267, 3.052, 6.451], [6.665, 4.653, 4.278], [1.433, 7.172, 9.651], [8.989, 10.655, 8.457], [1.387, 5.0, 5.335], [9.43, 5.708, 4.137], [9.375, 9.206, 5.847], [9.947, 2.127, 10.064], [0.638, 1.839, 1.604], [2.601, 2.941, 6.502], [5.517, 0.205, 7.238], [3.195, 3.13, 0.889], [0.362, 3.685, 7.671], [3.159, 0.055, 5.619], [10.444, 7.884, 2.148], [2.001, 1.732, 9.355], [1.046, 4.382, 10.091], [8.223, 3.325, 8.619], [3.942, 6.272, 9.407], [5.428, 4.971, 1.089], [2.697, 5.996, 1.015], [5.237, 9.789, 1.551], [7.424, 5.428, 7.029], [1.145, 7.468, 4.309], [9.673, 5.78, 8.755], [6.739, 6.576, 9.702], [7.515, 6.173, 2.422], [5.459, 7.186, 3.535], [5.519, 4.147, 8.895], [4.694, 1.823, 4.841], [3.498, 8.433, 0.029], [0.913, 4.252, 2.319], [2.702, 8.365, 2.648], [9.006, 3.97, 5.923], [7.532, 1.312, 10.194], [10.067, 2.782, 3.723], [9.378, 10.226, 1.085], [9.041, 1.26, 6.253], [5.67, 2.705, 2.572], [8.791, 7.769, 0.211], [0.776, 10.038, 2.941], [0.873, 10.336, 7.264], [9.932, 6.719, 6.453], [8.02, 8.059, 7.809], [2.108, 5.481, 7.721], [2.907, 7.88, 6.417], [7.711, 7.25, 5.231], [5.933, 9.943, 4.455], [8.188, 2.909, 1.59], [4.205, 4.811, 3.322], [8.631, 4.777, 0.171], [3.046, 9.966, 8.358], [6.32, 9.599, 9.641]], "Si": [[7.176, 2.099, 2.494], [1.091, 8.47, 3.029], [9.139, 8.663, 1.479], [2.844, 7.014, 10.42], [8.745, 7.848, 6.407], [0.812, 2.697, 2.94], [1.68, 4.226, 6.741]], "Y": [[3.488, 6.609, 4.511], [7.292, 1.505, 7.848], [9.261, 4.781, 2.247]]}}, "run_times": ["melt and quench on the learned potential PET-MAD-S 1.6 (with VASP's single points, to correct its pressure), 6 runs (101 atoms): 5,600 to 7,130 s each on 4 vCPUs (AMD EPYC).", "r²SCAN+rVV10 relaxation in VASP, 6 runs (101 atoms): 239 to 402 s each on 16 vCPUs (AMD EPYC).", "r²SCAN response to a field in VASP, 4 runs (101 atoms): 560 to 1,079 s each on 16 vCPUs (AMD EPYC, Intel Xeon).", "r²SCAN+rVV10 force constants in VASP, 4 runs (101 atoms): 417 to 732 s each on 16 vCPUs (AMD EPYC, Intel Xeon).", "r²SCAN+rVV10 elastic constants in VASP, 6 runs (101 atoms): 600 to 984 s each on 16 vCPUs (AMD EPYC, Intel Xeon).", "HSE06 levels in VASP, 4 runs (101 atoms): 125 to 192 s each on 16 vCPUs (AMD EPYC, Intel Xeon).", "r²SCAN optical spectrum in VASP, 4 runs (101 atoms): 335 to 570 s each on 16 vCPUs (AMD EPYC, Intel Xeon)."]}